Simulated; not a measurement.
{"formula": "Cu11In9", "space_group": "P2/m", "property": "plasma frequency and Fermi velocity", "method": {"name": "r²SCAN", "program": "The DFT code and BoltzTraP2 26.3.1", "known_error": "In our tests on 28 metals, its plasma frequencies missed the measured ones by 13% in the median and were mostly too high, most of all in the magnets Fe and FeSn, at 1.7 and 2.6 times the measured."}, "notes": ["BoltzTraP2 interpolated the bands from 3454 irreducible k-points. The sums over the Fermi surface are at 300 K, without spin–orbit coupling. The plasma frequency is Drude's, unscreened. All electrons are taken to have one mean free path λ, which isn't calculated. Correlations that make electrons heavier are left out."], "values": {"plasma_frequency_eV": 6.28, "rms_fermi_velocity_1e5_m_per_s": 10.6, "resistivity_times_mean_free_path_1e-16_ohm_m2": 13.8, "lowest_plasma_frequency_eV": 5.26, "highest_plasma_frequency_eV": 7.21, "resistivity_times_mean_free_path_along_best_axis_1e-16_ohm_m2": 10.9, "resistivity_times_mean_free_path_along_worst_axis_1e-16_ohm_m2": 18.6}, "structure": {"cell": {"a": 7.361, "b": 4.341, "c": 10.405, "beta": 90.65}, "sites": [["Cu", "1a", 0, 0, 0], ["Cu", "1c", 0, 0, 0.5], ["Cu", "1e", 0.5, 0.5, 0], ["Cu", "2m", 0.0246, 0, 0.7627], ["Cu", "2m", 0.3272, 0, 0.6186], ["Cu", "2n", 0.1557, 0.5, 0.8881], ["Cu", "2n", 0.4684, 0.5, 0.7501], ["In", "1h", 0.5, 0.5, 0.5], ["In", "2m", 0.3048, 0, 0.3413], ["In", "2m", 0.3584, 0, 0.8876], ["In", "2n", 0.1138, 0.5, 0.6252], ["In", "2n", 0.195, 0.5, 0.1425]], "relaxed_in": "r²SCAN", "starting_structure": "a calculated one from the Materials Project"}, "ground_state": {"method": "r²SCAN", "program": "dft", "energy_above_hull_meV_per_atom": 9, "magnetic_order": "none"}, "notes_on_the_results": {"notes": ["The plasma frequency is 7.21 eV along b, 6.22 at 2° from a and 5.26 at 2° from the normal to the ab plane, with a root mean square of 6.28. On their own k-mesh, these sums have 0.22 states per eV and atom at the Fermi level.", "The resistivity times λ is 10.9 × 10⁻¹⁶ Ω m² along b, 13.9 along a and 18.6 along c, with a harmonic mean of 13.8."]}, "run_times": {"this_property": ["r²SCAN single point with band energies, 16 runs (20 atoms, 144 k-points): from 24 s (bands at 72 k-points) to 3.9 min (bands at 576 k-points) on 16 vCPUs, summing to 21 min.", "BoltzTraP2, band interpolation and Boltzmann transport, 4 runs (20 atoms): from 9 s (9 bands, 72 irreducible k-points) to 17 s (11 bands, 1,280 irreducible k-points) on 4 vCPUs, summing to 49 s.", "BoltzTraP2, band interpolation and Boltzmann transport (20 atoms, 11 bands, 3,454 irreducible k-points): 28 s on 32 vCPUs (AMD EPYC).", "Together these used 5.8 vCPU-hours."]}}